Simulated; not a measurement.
{"formula": "Ti3MoIr2", "space_group": "P4/mmm", "property": "electric field gradients and quadrupole couplings", "method": {"name": "r²SCAN", "program": "dft", "known_error": "These runs use's own PAW data, which differ from the ground state's."}, "notes": ["The gradients are for atoms at rest. Vzz is the tensor's principal value of largest size. A coupling is the size of eQVzz/h, for the isotope's tabulated quadrupole moment Q (Stone, IAEA, INDC(NDS)-0833, 2021). A site's number counts its element's sites in the structure's order.", "Spin–orbit coupling is left out, which can move the gradients at and beside Ir. In our tests it moved some heavy elements' by next to nothing, and Bi's in Bi₂Se₃ by over half."], "caution": "Some of these results are doubtful; see the notes after them.", "structure": {"cell": {"a": 3.116, "c": 9.319}, "sites": [["Ti", "1a", 0, 0, 0], ["Ti", "2g", 0, 0, 0.3381], ["Mo", "1d", 0.5, 0.5, 0.5], ["Ir", "2h", 0.5, 0.5, 0.1617]], "relaxed_in": "r²SCAN", "starting_structure": "a calculated one from the Alexandria database"}, "values": {"sites": {"Ti1": {"Vzz_1e21_V_per_m2": 1.17, "asymmetry": 0.0, "isotope": "49Ti", "quadrupole_coupling_size_MHz": 7.02, "highest_NQR_line_MHz": 1.5}, "Ti2": {"Vzz_1e21_V_per_m2": 0.27, "asymmetry": 0.0, "isotope": "49Ti", "quadrupole_coupling_size_MHz": 1.61, "highest_NQR_line_MHz": 0.344}, "Mo": {"Vzz_1e21_V_per_m2": 9.93, "asymmetry": 0.0, "isotope": "95Mo", "quadrupole_coupling_size_MHz": 5.28, "highest_NQR_line_MHz": 1.58}, "Ir": {"Vzz_1e21_V_per_m2": -19.5, "asymmetry": 0.0, "Vzz_axis": "along c", "isotope": "191Ir", "quadrupole_coupling_size_MHz": 385, "highest_NQR_line_MHz": 193}}}, "ground_state": {"method": "r²SCAN", "program": "dft", "energy_above_hull_meV_per_atom": 80, "magnetic_order": "none"}, "notes_on_the_results": {"notes": ["By Löwdin's projections in the DFT code, Ir's d orbitals hold 8.01 electrons, and dxy + dx²−y² − (dxz + dyz)/2 − dz² is +0.01, with z along the axis of Vzz. These counts move charge from anions to cations, so they compare only between sites with like neighbours, and to about 0.03 electron. A positive imbalance makes Vzz more positive, but uneven p orbitals, which aren't counted, often outweigh it.", "The gradient at Ir is less sure than the known error says.", "At Ti1, Ti2 and Mo, a coarser mesh of k-points may change the gradient by up to a quarter, or by 0.04 × 10²¹ V/m² where it is small.", "The remaining notes are on the crystal's structure and ground state.", "The crystal lies 80 meV per atom above another structure of this formula, one from Alexandria in space group Cmmm."]}, "run_times": {"this_property": ["r²SCAN single point with electric field gradients (6 atoms, 4,056 k-points): 72 s on 4 vCPUs (Intel Xeon).", "r²SCAN single point with electric field gradients on a coarser k-mesh as a check (6 atoms, 2,000 k-points): 38 s on 4 vCPUs (Intel Xeon).", "r²SCAN single point (6 atoms, 968 k-points): 20 s on 4 vCPUs (Intel Xeon).", "Together these used 8.7 vCPU-minutes."]}}